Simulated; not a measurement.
{"formula": "ZrS2", "space_group": "P-3m1", "property": "the gap in a hybrid whose share of exact exchange follows the crystal's screening", "method": {"name": "a dielectric-dependent hybrid, starting from the crystal as relaxed in r²SCAN+rVV10", "program": "dft", "run_in": "DD-r²SCANH with spin–orbit coupling", "in_general": "DD-r²SCANH is r²SCAN with a share 1/ε∞ of exact exchange at every range. Elements beyond Ni bring spin–orbit coupling, except beside some lanthanides. Zero-point motion, narrowing wide gaps by up to 1 eV, is omitted. Allowing for both, over 39 solids (Riemelmoser et al., 2026, Nat. Commun. 17, 8323) its mean error was 0.1 eV for gaps under 4.5 eV and 0.4 above. HSE06 rivals it only below 2 eV. The DFT code gives the permittivity and the levels, and our own scripts find the band edges among them.", "caveats": ["This hybrid has no fitted number, but its authors chose r²SCAN as its base by agreement with measured band gaps, and this crystal may have been among those compared."]}, "caution": "Some of these results are doubtful; see the notes after them.", "values": {"band_gap_by_DD-r²SCANH_in_eV": 1.85, "excess_of_the_least_direct_gap_over_the_band_gap_by_DD-r²SCANH_in_eV": 0.66, "electronic_permittivity_by_r²SCAN": 8.09}, "structure": {"cell": {"a": 3.674, "c": 5.86}, "sites": [["Zr", "1a", 0, 0, 0], ["S", "2d", "1/3", "2/3", 0.2462]], "relaxed_in": "r²SCAN+rVV10", "starting_structure": "a calculated one from the Materials Project"}, "notes_on_the_results": {"notes": ["The DFT code calculated the crystal as relaxed in r²SCAN+rVV10, with no atom moved, in the dielectric-dependent hybrid DD-r²SCANH, which here is r²SCAN with 12.4% exact exchange at every range.", "That share is the inverse of the electronic permittivity, which by perturbation theory in r²SCAN is 8.09, the mean of the principal values 5.09, 9.59 and 9.59. One share is a rough description of screening that differs so much by direction.", "Band gap in DD-r²SCANH, with spin–orbit coupling: 1.85 eV, indirect, from a point near k = (0.05, 0.04, 0) to L. The least direct gap is 2.52 eV, at Γ. Without the coupling the band gap is 1.86 eV. Here k is in the reciprocal axes of the conventional cell."]}, "run_times": {"this_calculation": ["r²SCAN DFPT permittivity and Born charges with their ground state (3 atoms, 288 k-points, 288-point k-mesh for the field's response in a reduced basis, 2,592-point k-mesh for the sum of the electric susceptibility): 66 s on 4 vCPUs (AMD EPYC).", "r²SCAN-based global hybrid single point with band energies (3 atoms, 288 k-points, bands at 3 k-points): 56 s on 16 vCPUs (AMD EPYC).", "r²SCAN+SOC single point with band energies (3 atoms, 108 k-points, with a search for the band edges over many further k-points): 27 s on 4 vCPUs (Intel Xeon).", "r²SCAN-based global hybrid+SOC single point with band energies (3 atoms, 288 k-points, bands at 2 k-points): 66 s on 16 vCPUs (AMD EPYC).", "Together these used 39 vCPU-minutes."]}}